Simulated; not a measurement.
{"formula": "Bi5O2S5", "space_group": "C2/m", "property": "plasma frequency and Fermi velocity", "method": {"name": "r²SCAN", "program": "The DFT code and BoltzTraP2 26.3.1", "known_error": "In our tests on 28 metals, its plasma frequencies missed the measured ones by 13% in the median and were mostly too high, most of all in the magnets Fe and FeSn, at 1.7 and 2.6 times the measured."}, "notes": ["BoltzTraP2 interpolated the bands from 614 irreducible k-points. The sums over the Fermi surface are at 300 K, without spin–orbit coupling. The plasma frequency is Drude's, unscreened. All electrons are taken to have one mean free path λ, which isn't calculated. Correlations that make electrons heavier are left out."], "values": {"plasma_frequency_eV": 1.76, "rms_fermi_velocity_1e5_m_per_s": 3.49, "resistivity_times_mean_free_path_1e-16_ohm_m2": 60.9, "lowest_plasma_frequency_eV": 1.44, "highest_plasma_frequency_eV": 2.05, "resistivity_times_mean_free_path_along_best_axis_1e-16_ohm_m2": 48.1, "resistivity_times_mean_free_path_along_worst_axis_1e-16_ohm_m2": 77.7}, "structure": {"cell": {"a": 12.919, "b": 3.981, "c": 11.308, "beta": 108.56}, "sites": [["Bi", "2a", 0, 0, 0], ["Bi", "4i", 0.1134, 0, 0.4062], ["Bi", "4i", 0.3567, 0, 0.1875], ["O", "4i", 0.0453, 0, 0.8041], ["S", "2d", 0, 0.5, 0.5], ["S", "4i", 0.2573, 0, 0.6422], ["S", "4i", 0.3387, 0, 0.9476]], "relaxed_in": "r²SCAN", "starting_structure": "a calculated one from the Alexandria database"}, "ground_state": {"method": "r²SCAN", "program": "dft", "energy_above_hull_meV_per_atom": 134, "magnetic_order": "none"}, "notes_on_the_results": {"notes": ["The plasma frequency is 2.05 eV along b, 1.72 at 5° from the normal to the ab plane and 1.44 at 5° from a, with a root mean square of 1.76. On their own k-mesh, these sums have 0.22 states per eV and atom at the Fermi level.", "The resistivity times λ is 48.1 × 10⁻¹⁶ Ω m² along b, 64.2 at 9° from the normal to the ab plane and 77.7 at 9° from a, with a harmonic mean of 60.9."]}, "run_times": {"this_property": ["r²SCAN single point with band energies, 5 runs (12 atoms, 180 k-points): from 15 s (bands at 82 k-points) to 30 s (bands at 614 k-points) on 16 vCPUs (AMD EPYC), summing to 1.8 min.", "BoltzTraP2, band interpolation and Boltzmann transport, 3 runs (12 atoms, 3 bands): from 3 s (82 irreducible k-points) to 4 s (614 irreducible k-points) on 4 vCPUs (AMD EPYC), summing to 10 s.", "Together these used 29 vCPU-minutes."]}}